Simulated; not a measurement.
{"formula": "Sc2NiZnC", "space_group": "P4/mmm", "property": "electric field gradients and quadrupole couplings", "method": {"name": "r²SCAN", "program": "our DFT code", "known_error": "In our tests on 74 crystals, none a known magnet or with a U, 83 quadrupole couplings lay typically 10% from the measured ones, but small ones can be far off, and in four salts with nearly degenerate d orbitals Fe's Mössbauer splittings were mostly 1.6 to 3 times too large."}, "notes": ["The gradients are for atoms at rest. Vzz is the tensor's principal value of largest size. A coupling is the size of eQVzz/h, for the isotope's tabulated quadrupole moment Q (Stone, IAEA, INDC(NDS)-0833, 2021).", "The gradient at Ni is less sure than the known error says. In our repeats of gradients over 0.3 × 10²¹ V/m² that passed our other checks, our DFT code's and VASP's sizes differed by over a quarter at 17 of 48 sites of Ni and 12 of 44 of Ir, against 4% of all others.", "The gradients are those of the magnetic state, whose order, uneven filling of the orbitals or slight distortion can give a site a gradient or an asymmetry that the structure's symmetry forbids. Where it makes a site's atoms differ, the largest is given. An NQR line leaves out the hyperfine field of that order, which would split it."], "caution": "Some of these results are doubtful; see the notes after them.", "values": {"sites": {"Sc": {"Vzz_1e21_V_per_m2": -8.45, "asymmetry": 0.28, "Vzz_axis": "at right angles to c (towards a neighbouring C)", "isotope": "45Sc", "quadrupole_coupling_size_MHz": 45.0, "highest_NQR_line_MHz": 9.56}, "Ni": {"Vzz_1e21_V_per_m2": -4.87, "asymmetry": 0.0, "isotope": "61Ni", "quadrupole_coupling_size_MHz": 19.1, "highest_NQR_line_MHz": 9.55}, "Zn": {"Vzz_1e21_V_per_m2": -3.16, "asymmetry": 0.0, "isotope": "67Zn", "quadrupole_coupling_size_MHz": 9.33, "highest_NQR_line_MHz": 2.8}, "C": {"Vzz_1e21_V_per_m2": -0.57, "asymmetry": 0.0}}}, "structure": {"cell": {"a": 4.523, "c": 3.688}, "sites": [["Sc", "2e", 0, 0.5, 0.5], ["Ni", "1a", 0, 0, 0], ["Zn", "1c", 0.5, 0.5, 0], ["C", "1b", 0, 0, 0.5]], "relaxed_in": "r²SCAN", "starting_structure": "a calculated one from the Alexandria database"}, "ground_state": {"method": "r²SCAN", "program": "our DFT code", "energy_above_hull_meV_per_atom": 110, "magnetic_order": "antiferromagnetic"}, "notes_on_the_results": {"notes": ["At Ni, Zn and C, a coarser mesh of k-points may change the gradient by up to a quarter, or by 0.04 × 10²¹ V/m² where it is small.", "The remaining notes are on the crystal's structure and ground state.", "Only some starts reach its moments, and DFT often gives such a metal moments that the real one lacks, so this one's may not be real."]}, "run_times": {"this_property": ["Our DFT code, r²SCAN single point with electric field gradients, 2 runs (10 atoms, spin-polarised): 23 s (1,176 k-points) and 38 s (2,662 k-points) on 16 vCPUs (AMD EPYC)."]}}